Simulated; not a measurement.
{"formula": "Pd2AuF6", "space_group": "C2/m", "property": "infrared spectrum", "method": {"name": "r²SCAN+rVV10, from the harmonic vibrations at Γ and the Born charges, with those charges from Berry phases, and with the electronic permittivity in HSE06", "program": "dft", "known_error": "In our tests of r²SCAN on 200 measured infrared and Raman lines of 41 crystals, half of the frequencies were within 1.6% and nine in ten within 7%, soft ones worst, but no intensity was compared with a measurement; none of those tests was on a magnet."}, "notes": ["In our tests HSE06's electronic permittivity was 5% below the measured one in MnO, and 7 to 25% below PBEsol+U's in four oxides.", "By symmetry, the optical modes are 5Ag + 4Bg, seen in Raman spectra alone; and 7Au + 8Bu, seen in infrared spectra alone.", "Only a few kinds of bond are examined in naming a mode's motion, so it may also stretch others.", "The lines are at their harmonic, transverse frequencies. Stability away from Γ wasn't calculated. Intensities are areas, averaged over directions and for a mole of the formula as it's written. A relative one has the largest as 100, and is null where symmetry forbids the line. Brackets give the direction of the field that is absorbed. Only the main shares of the kinetic energy are given.", "The values leave out spin–orbit coupling.", "The remaining notes are on the crystal's structure and ground state.", "Without a U, the gap in r²SCAN+rVV10 of a compound with moments on an open d shell can be several times too narrow.", "r²SCAN+rVV10 can choose the wrong magnetic order, or give one to a crystal that really has none."], "values": {"infrared_active_lines": 15, "strongest_line_cm-1": 517, "its_intensity_km_per_mol": 977, "total_intensity_km_per_mol": 1855, "highest_polar_longitudinal_frequency_cm-1": 598, "lines": [{"frequency_cm-1": 63, "symmetry": "Ag", "relative_intensity": null, "raman_active": true, "kinetic_energy": "F 100%"}, {"frequency_cm-1": 74, "symmetry": "Bu (⊥ b)", "relative_intensity": 0, "raman_active": false, "kinetic_energy": "Au 60%, Pd 31%"}, {"frequency_cm-1": 77, "symmetry": "Bg", "relative_intensity": null, "raman_active": true, "kinetic_energy": "F 100%"}, {"frequency_cm-1": 97, "symmetry": "Au (∥ b)", "relative_intensity": 0, "raman_active": false, "kinetic_energy": "Pd 50%, Au 36%"}, {"frequency_cm-1": 107, "symmetry": "Au (∥ b)", "relative_intensity": 0, "raman_active": false, "kinetic_energy": "Pd 79%, F 21%"}, {"frequency_cm-1": 121, "symmetry": "Bu (⊥ b)", "relative_intensity": 1, "raman_active": false, "kinetic_energy": "Au 44%, Pd 28%, F 28%"}, {"frequency_cm-1": 160, "symmetry": "Au (∥ b)", "relative_intensity": 0, "raman_active": false, "kinetic_energy": "Pd 66%, F 25%"}, {"frequency_cm-1": 169, "symmetry": "Ag", "relative_intensity": null, "raman_active": true, "kinetic_energy": "F 100%"}, {"frequency_cm-1": 179, "symmetry": "Bu (⊥ b)", "relative_intensity": 4, "raman_active": false, "kinetic_energy": "F 71%, Pd 26%"}, {"frequency_cm-1": 196, "symmetry": "Au (∥ b)", "relative_intensity": 0, "raman_active": false, "kinetic_energy": "F 82%, Pd 18%"}, {"frequency_cm-1": 217, "symmetry": "Bu (⊥ b)", "relative_intensity": 0, "raman_active": false, "kinetic_energy": "Pd 55%, F 38%"}, {"frequency_cm-1": 224, "symmetry": "Bg", "relative_intensity": null, "raman_active": true, "kinetic_energy": "F 100%"}, {"frequency_cm-1": 255, "symmetry": "Bu (⊥ b)", "relative_intensity": 0, "raman_active": false, "kinetic_energy": "F 84%"}, {"frequency_cm-1": 288, "symmetry": "Ag", "relative_intensity": null, "raman_active": true, "kinetic_energy": "F 100%"}, {"frequency_cm-1": 309, "symmetry": "Ag", "relative_intensity": null, "raman_active": true, "kinetic_energy": "F 100%"}, {"frequency_cm-1": 361, "symmetry": "Bu (⊥ b)", "relative_intensity": 3, "raman_active": false, "kinetic_energy": "F 79%"}, {"frequency_cm-1": 374, "symmetry": "Au (∥ b)", "relative_intensity": 4, "raman_active": false, "kinetic_energy": "F 75%, Au 16%"}, {"frequency_cm-1": 415, "symmetry": "Bg", "relative_intensity": null, "raman_active": true, "kinetic_energy": "F 100%", "motion": "stretches Pd–F"}, {"frequency_cm-1": 439, "symmetry": "Bu (⊥ b)", "relative_intensity": 8, "raman_active": false, "kinetic_energy": "F 68%, Pd 32%", "motion": "stretches Pd–F"}, {"frequency_cm-1": 484, "symmetry": "Bg", "relative_intensity": null, "raman_active": true, "kinetic_energy": "F 100%", "motion": "stretches Pd–F"}, {"frequency_cm-1": 494, "symmetry": "Ag", "relative_intensity": null, "raman_active": true, "kinetic_energy": "F 100%", "motion": "stretches Pd–F"}, {"frequency_cm-1": 517, "symmetry": "Bu (⊥ b)", "relative_intensity": 100, "raman_active": false, "kinetic_energy": "F 79%, Pd 20%", "motion": "stretches Pd–F"}, {"frequency_cm-1": 530, "symmetry": "Au (∥ b)", "relative_intensity": 50, "raman_active": false, "kinetic_energy": "F 81%, Pd 19%", "motion": "stretches Pd–F"}, {"frequency_cm-1": 539, "symmetry": "Au (∥ b)", "relative_intensity": 16, "raman_active": false, "kinetic_energy": "F 81%, Pd 18%", "motion": "stretches Pd–F"}]}, "structure": {"cell": {"a": 12.371, "b": 6.84, "c": 3.285, "beta": 97.75}, "sites": [["Pd", "4e", 0.25, 0.25, 0], ["Au", "2c", 0, 0, 0.5], ["F", "4i", 0.2397, 0, 0.3027], ["F", "8j", 0.0939, 0.2313, 0.7862]], "relaxed_in": "r²SCAN+rVV10", "starting_structure": "a calculated one from the Alexandria database"}, "ground_state": {"method": "r²SCAN+rVV10", "program": "dft", "energy_above_hull_meV_per_atom": 150, "magnetic_order": "antiferromagnetic"}, "notes_on_the_results": {"notes": ["The Born charges, as means over directions and each element's atoms, are 1.79 for Pd, 2.31 for Au and −0.98 for F. A line's dipole needn't follow from the mean Born charges, since their principal values run from 0.37 to 2.66 for Pd, from 1.28 to 3.32 for Au and from −2.21 to −0.21 for F."]}, "run_times": {"this_property": ["r²SCAN+rVV10 finite-difference Γ-point phonons with their ground state (18 atoms, 147 k-points, spin-polarised): 17 min on 16 vCPUs (Intel Xeon).", "r²SCAN+rVV10 single point with Berry-phase polarisation, 16 runs (18 atoms, 6×6×6 k-mesh, spin-polarised): 22 s to 2.4 min each on 16 vCPUs, summing to 24 min.", "HSE06 single point (18 atoms, 30 k-points, spin-polarised): 92 s on 16 vCPUs (Intel Xeon).", "HSE06 DFPT permittivity and Born charges with their ground state (18 atoms, 30 k-points, further k-points of its own for the field's response, spin-polarised): 20 min on 32 vCPUs (Intel Xeon).", "Together these used 22 vCPU-hours."]}}